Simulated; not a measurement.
{"formula": "Rb2PbRhCl8", "space_group": "P-1", "property": "electric field gradients and quadrupole couplings", "method": {"name": "r²SCAN+rVV10", "program": "dft", "known_error": "In our tests on 74 crystals, none a known magnet or with a U, 83 quadrupole couplings lay typically 10% from the measured ones, but small ones can be far off, and in four salts with nearly degenerate d orbitals Fe's Mössbauer splittings were mostly 1.6 to 3 times too large."}, "notes": ["The gradients are for atoms at rest. Vzz is the tensor's principal value of largest size. A coupling is the size of eQVzz/h, for the isotope's tabulated quadrupole moment Q (Stone, IAEA, INDC(NDS)-0833, 2021). A site's number counts its element's sites in the structure's order.", "Spin–orbit coupling is left out, which can move the gradients at and beside Pb. In our tests it moved some heavy elements' by next to nothing, and Bi's in Bi₂Se₃ by over half.", "We haven't compared a gradient at Pb with measurement, so the known error doesn't cover it.", "The gradients are those of the magnetic state, whose order, uneven filling of the orbitals or slight distortion can give a site a gradient or an asymmetry that the structure's symmetry forbids. Where it makes a site's atoms differ, the largest is given. An NQR line leaves out the hyperfine field of that order, which would split it.", "The remaining notes are on the crystal's structure and ground state.", "Without spin–orbit coupling, the gap in r²SCAN+rVV10 of a compound of Pb, Bi or Po can be far wider than the real one, as it is in PbTe and Bi₂Te₃.", "r²SCAN+rVV10 can choose the wrong magnetic order, or give one to a crystal that really has none."], "caution": "Some of these results are doubtful; see the notes after them.", "values": {"sites": {"Rb": {"Vzz_1e21_V_per_m2": -2.26, "asymmetry": 0.82, "isotope": "87Rb", "quadrupole_coupling_size_MHz": 7.29, "highest_NQR_line_MHz": 4.04}, "Pb": {"Vzz_1e21_V_per_m2": -31.4, "asymmetry": 0.92}, "Rh": {"Vzz_1e21_V_per_m2": -9.48, "asymmetry": 0.15}, "Cl1": {"Vzz_1e21_V_per_m2": 21.5, "asymmetry": 0.14, "Vzz_axis": "towards a neighbouring Rh", "isotope": "35Cl", "quadrupole_coupling_size_MHz": 42.4, "highest_NQR_line_MHz": 21.3}, "Cl2": {"Vzz_1e21_V_per_m2": 16.0, "asymmetry": 0.17, "Vzz_axis": "towards a neighbouring Pb", "isotope": "35Cl", "quadrupole_coupling_size_MHz": 31.5, "highest_NQR_line_MHz": 15.8}, "Cl3": {"Vzz_1e21_V_per_m2": 15.4, "asymmetry": 0.94, "Vzz_axis": "towards a neighbouring Rh", "isotope": "35Cl", "quadrupole_coupling_size_MHz": 30.5, "highest_NQR_line_MHz": 17.3}, "Cl4": {"Vzz_1e21_V_per_m2": 16.4, "asymmetry": 0.94, "Vzz_axis": "towards a neighbouring Rh", "isotope": "35Cl", "quadrupole_coupling_size_MHz": 32.5, "highest_NQR_line_MHz": 18.5}}}, "structure": {"cell": {"a": 6.363, "b": 7.912, "c": 8.049, "alpha": 77.69, "beta": 72.54, "gamma": 73.39}, "sites": [["Rb", "2i", 0.3742, 0.3189, 0.3681], ["Pb", "1a", 0, 0, 0], ["Rh", "1c", 0, 0.5, 0], ["Cl", "2i", 0.1503, 0.5476, 0.6936], ["Cl", "2i", 0.1795, 0.0175, 0.658], ["Cl", "2i", 0.2495, 0.6447, 0.042], ["Cl", "2i", 0.2677, 0.2249, 0.0154]], "relaxed_in": "r²SCAN+rVV10", "starting_structure": "a calculated one from the Alexandria database"}, "ground_state": {"method": "r²SCAN+rVV10", "program": "dft", "energy_above_hull_meV_per_atom": 92, "magnetic_order": "antiferromagnetic"}, "notes_on_the_results": {"notes": ["By Löwdin's projections, Cl1's p orbital along the axis of Vzz holds 1.61 electrons, and the two across it 1.97 each on average; Cl2's p orbital along the axis of Vzz holds 1.63 electrons, and the two across it 1.94 each on average; Cl4's p orbital along the axis of Vzz holds 1.62 electrons, and the two across it 1.88 each on average. These counts move charge from anions to cations, so they compare only between sites with like neighbours, and to about 0.03 electron. In our tests such counts followed large changes of a gradient, but not always those of about 10%.", "Where the asymmetry is near 1, Vzz's sign and axis say little."]}, "run_times": {"this_property": ["r²SCAN+rVV10 single point with electric field gradients (24 atoms, 144 k-points, spin-polarised): 3.1 min on 16 vCPUs (Intel Xeon).", "r²SCAN+rVV10 single point (24 atoms, 144 k-points, spin-polarised): 2.4 min on 16 vCPUs (Intel Xeon).", "Together these used 88 vCPU-minutes."]}}